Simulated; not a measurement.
{"formula": "K2PmTbO4", "space_group": "P2/m", "property": "effective masses", "method": {"name": "r²SCAN without spin–orbit coupling or phonons, as the bare bands' conductivity masses, averaged over each edge's carriers at 300 K", "program": "Our DFT code and BoltzTraP2 26.3.1", "known_error": "We have no test with 4f electrons in the core, and in our tests against HSE06 with spin–orbit coupling, r²SCAN's mean masses were 8% off for the electrons of 12 semiconductors and 13% off for the holes of nine, which were mostly too light."}, "notes": ["A carrier's mass is the harmonic mean over directions.", "The distance to the next band is the least at one k-point, among the states within 0.1 eV of the edge.", "Real 4f levels, which are left out, can lie within the gap, and then take the place of a band edge.", "Coordinates of k are in the reciprocal axes of the conventional cell.", "The remaining notes are on the crystal's structure and ground state.", "Pm and Tb are calculated as trivalent, with their 4f electrons held in the core, so those moments and levels are left out. Their PAW files are pslibrary's, regenerated with an added f projector that was set by agreement with VASP.", "Tb's filled 4f level can really lie above the anions' bands, and narrow the gap greatly.", "The gap in r²SCAN is usually too narrow, unless a real 4f level lies inside it."], "values": {"electron_mass_mₑ": 0.72, "electron_masses_by_direction_mₑ": {"at 18° from c": 0.66, "across that direction": 0.76}, "electron_density_of_states_mass_mₑ": 0.95, "effective_density_of_conduction_states_at_300_K_per_cm3": 2.3e+19, "conduction_bottom_at": "zone-boundary point k = (0.5, 0.5, −0.5)", "distance_to_the_next_conduction_band_eV": 0.05, "hole_mass_mₑ": 2.4, "hole_masses_by_direction_mₑ": {"at 3° from a": 1.7, "along b": 1.9, "at 3° from the normal to the ab plane": 7.0}, "hole_density_of_states_mass_mₑ": 4.4, "effective_density_of_valence_states_at_300_K_per_cm3": 2.3e+20, "valence_top_at": "Γ", "distance_to_the_next_valence_band_eV": 0.0}, "structure": {"cell": {"a": 6.122, "b": 3.533, "c": 6.544, "beta": 108.16}, "sites": [["K", "1a", 0, 0, 0], ["K", "1e", 0.5, 0.5, 0], ["Pm", "1f", 0, 0.5, 0.5], ["Tb", "1g", 0.5, 0, 0.5], ["O", "2m", 0.2368, 0, 0.6904], ["O", "2n", 0.2767, 0.5, 0.3114]], "relaxed_in": "r²SCAN", "starting_structure": "a calculated one from the Alexandria database"}, "ground_state": {"method": "r²SCAN", "program": "our DFT code", "energy_above_hull_meV_per_atom": 5, "magnetic_order_without_4f_moments": "none"}, "run_times": {"this_property": ["Our DFT code, r²SCAN single point with band energies (8 atoms, 72 k-points, bands at 113 k-points): 10 s on 4 vCPUs (Intel Xeon).", "Our DFT code, r²SCAN single point with band energies, 4 runs (8 atoms, 72 k-points): from 5 s (bands at 290 k-points) to 12 s (bands at 256 k-points) on 16 vCPUs (Intel Xeon), summing to 30 s.", "BoltzTraP2, band interpolation and Boltzmann transport (8 atoms, 7 bands, 627 irreducible k-points): 9 s on 4 vCPUs (AMD EPYC).", "Together these used 9.3 vCPU-minutes."]}}